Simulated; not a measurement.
{"formula": "Mg2Zr3TaN6", "space_group": "C2/m", "property": "orbital make-up of the electronic states", "method": {"name": "r²SCAN, with Löwdin's projections of the states", "program": "our DFT code", "known_error": "In our tests on 61 crystals, our DFT code and VASP agreed within 0.05 eV on a centre and 1 point on a share nine times in ten, but another choice of orbitals often changes a share by 10 to 60% of itself, and typically moves a centre by 0.1 eV, or by 0.3 for an early metal's d and 0.7 for a metal's p."}, "notes": ["Our DFT code projects the states on free atoms' orbitals, made orthogonal by Löwdin's method, and our own script averages over energy, so counts and shares are approximate.", "A shell's centre is the mean energy of the middle 80% of its filled states, over all its element's atoms, and its marks are the means around their 10% and 90% points. Its count includes its share of the bonds, so a formally empty shell has one too.", "What a shell has below the lowest energy that is counted, as in the 2s bands of N, O and F, is left out, so its count can be short.", "Energies are from the Fermi level, and states are counted down to −12 eV. A shell may have gaps between its marks, so its centre is a mean and needn't be a level. Weight in a distant band can pull a mark far out, and the centre too.", "Densities of states are of both spins, and are converged to about 5%, except beside narrow peaks and in dips. Those at the Fermi level are averaged over about 0.1 eV, so beside a steep edge they take in its tail.", "The rest of the states lies in shells that aren't named, such as most elements' outer s, or in no orbital, as between the atoms. Most metals' empty p shells aren't projected on, so their neighbours' counts and shares take in part of that weight.", "These states are calculated without spin–orbit coupling, which would split Ta 5d."], "structure": {"cell": {"a": 5.497, "b": 9.517, "c": 5.454, "beta": 109.68}, "sites": [["Mg", "4g", 0, 0.1663, 0], ["Zr", "2c", 0, 0, 0.5], ["Zr", "4h", 0, 0.3288, 0.5], ["Ta", "2b", 0, 0.5, 0], ["N", "4i", 0.2556, 0, 0.2461], ["N", "8j", 0.2434, 0.3363, 0.2392]], "relaxed_in": "r²SCAN", "starting_structure": "a calculated one from the Alexandria database"}, "values": {"filled_shells": {"Zr 4d": {"electrons_per_atom": 2.4, "centre_eV": -4.45, "lower_mark_eV": -6.9, "upper_mark_eV": -0.5}, "Ta 5d": {"electrons_per_atom": 3.0, "centre_eV": -4.65, "lower_mark_eV": -6.9, "upper_mark_eV": -0.5}, "N 2p": {"electrons_per_atom": 4.4, "centre_eV": -4.83, "lower_mark_eV": -6.8, "upper_mark_eV": -3.2}}, "states_at_the_fermi_level_per_eV_per_atom": 0.28, "mean_states_per_eV_per_atom_in_ranges_from_the_fermi_level": {"−1.5 to 0 eV": 0.15, "−0.3 to 0 eV": 0.25, "0 to 0.3 eV": 0.28, "0 to 1.5 eV": 0.27}, "shares_at_the_fermi_level_percent": {"Zr 4d": 51, "Ta 5d": 23, "N 2p": 22, "the rest": 4}, "states_at_the_fermi_level_per_eV_per_atom_of_its_element": {"Zr 4d": 0.56, "Ta 5d": 0.77, "N 2p": 0.12}}, "ground_state": {"method": "r²SCAN", "program": "our DFT code", "energy_above_hull_meV_per_atom": 69, "magnetic_order": "none"}, "notes_on_the_results": {"notes": ["Within 1.5 eV of the Fermi level the density of states, per eV and atom and averaged over about 0.1 eV, is highest (0.53) at the upper end of that range. Within 1.5 eV of the Fermi level it is lowest (0.062) at the lower end of that range."]}, "run_times": {"this_property": ["Our DFT code, r²SCAN single point with density of states (12 atoms, 448 k-points, 2,925-point k-mesh for the density of states): 49 s on 16 vCPUs (AMD EPYC)."]}}